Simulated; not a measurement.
{"material": "amorphous Zr₀.₈Al₀.₂O₁.₁₆N₀.₅ on GaN", "family": "amorphous insulators on GaN and silicon carbide", "design": {"channel": "GaN", "host": "Zr", "guest": "Al", "share": 0.2, "nitrogen": 0.3}, "what": "one periodic stack of amorphous Zr₀.₈Al₀.₂O₁.₁₆N₀.₅ and GaN(0001), with two interfaces", "formula": "Al8Ga120Zr32H18N142O52", "method": "Quenched from the melt with the learned potential PET-MAD, and partly relaxed in r²SCAN with the channel's inner planes held. The barriers use this stack's line-up, HSE06 edges for the channel, and dielectric-dependent PBE0 edges for the vibrating glass. The channel is two mirrored halves, whose backs are capped with hydrogen and face each other across a gap.", "check_against_measurements": {"summary": "Barriers for holes were compared with 18 photoemission values from three groups, mostly of simple oxides on GaN. A change of insulator within one group's values was 0.63 eV off, against 1.03 eV for predicting no change, but among the metal oxides alone it was hardly better than predicting no change. Barriers for electrons failed the same check (1.6 eV off, no better than no change), and oxynitrides, the interface's own dipole and the other properties are unchecked.", "properties": {"barrier for holes": {"bar": "missed, with an error in a change of 0.63 eV, where 0.5 was allowed and predicting no change gives 1.03", "least_change_taken_as_resolved": "0.65 eV"}}, "failed": {"barrier for electrons": "an error in a change of 1.63 eV, against a bar of 0.50 and 1.60 for predicting no change"}}, "known_limit": "Against 12 measured cases on GaN and SiC, ten of this method's conduction edges were within about 0.8 eV, as often high as low. MgO's was about 3 eV too low, and that of an oxide of Al and Ti 1.5 eV too high. So a change in the barrier for electrons between insulators was no better than predicting none.", "caveats": ["By our own rule, a cell is partly crystallised if its cations' strongest Bragg peak is over half a perfect crystal's. Glassy ones have 0.15 to 0.4 of it, and some lie between.", "The hybrid's gaps of these glasses can miss those of real films by about 2 eV either way. Silica's is 9.9 eV against a measured 8.9 (Afanas'ev and Stesmans, 2000), and MgO's barriers on GaN are 2.3 eV for holes and 0.1 for electrons, against a measured 1.2 and 2.8 (Supardan and colleagues, 2019)."], "against_photoemission": "This very pair wasn't compared. In the check's ZrO₂ on GaN, the insulator's conduction edge over the channel's valence edge is 0.32 eV below one group's measured value, and the barrier for holes is 0.75 eV above one group's measured value. Nitrogen moves the valence edge, and this design may miss by another amount.", "quench_ps": 13.8, "partly_crystallised": false, "strongest_bragg_peak_of_the_cations": 0.252, "barriers_ev": {"electrons": 0.571, "holes": 0.305}, "r2scan_gap_at_one_k_point_ev": 2.156, "largest_force_left_ev_angstrom": 0.102, "structure_from_learned_potential": {"lattice_angstrom": [[9.567, 5.524, 0.0], [-9.567, 5.524, 0.0], [0.0, 0.0, 44.49]], "sites_fractional": [["Ga", 0.9965, 0.4954, 0.6332], ["Ga", 0.1688, 0.8348, 0.6308], ["Ga", 0.9967, 0.9926, 0.6306], ["Ga", 0.1612, 0.3265, 0.6302], ["Ga", 0.333, 0.666, 0.623], ["Ga", 0.3308, 0.1639, 0.6336], ["Ga", 0.5008, 0.4993, 0.631], ["Ga", 0.6664, 0.8318, 0.6273], ["Ga", 0.4997, 0.9975, 0.6335], ["Ga", 0.6645, 0.3324, 0.6326], ["Ga", 0.8334, 0.6646, 0.6301], ["Ga", 0.8334, 0.1645, 0.6318], ["N", 0.1637, 0.664, 0.6172], ["N", 0.3354, 0.0006, 0.6172], ["N", 0.1651, 0.1618, 0.6166], ["N", 0.3304, 0.496, 0.617], ["N", 0.4979, 0.8334, 0.6147], ["N", 0.4949, 0.3298, 0.6168], ["N", 0.6664, 0.6625, 0.6153], ["N", 0.836, 0.001, 0.6157], ["N", 0.6659, 0.1645, 0.6179], ["N", 0.8338, 0.4985, 0.6166], ["N", 0.0004, 0.8294, 0.6159], ["N", 0.9979, 0.3313, 0.6165], ["Ga", 0.1638, 0.6661, 0.572], ["Ga", 0.3343, 0.001, 0.5731], ["Ga", 0.1671, 0.1654, 0.5727], ["Ga", 0.3332, 0.4976, 0.5717], ["Ga", 0.501, 0.8356, 0.571], ["Ga", 0.4992, 0.332, 0.573], ["Ga", 0.6669, 0.6654, 0.5718], ["Ga", 0.835, 0.0016, 0.572], ["Ga", 0.6667, 0.1667, 0.5734], ["Ga", 0.833, 0.4994, 0.5729], ["Ga", 0.9998, 0.833, 0.5722], ["Ga", 0.9991, 0.3329, 0.5727], ["N", 0.0, 0.5, 0.5579], ["N", 0.1667, 0.8333, 0.5579], ["N", 0.0, 0.0, 0.5579], ["N", 0.1667, 0.3333, 0.5579], ["N", 0.3333, 0.6667, 0.5579], ["N", 0.3333, 0.1667, 0.5579], ["N", 0.5, 0.5, 0.5579], ["N", 0.6667, 0.8333, 0.5579], ["N", 0.5, 0.0, 0.5579], ["N", 0.6667, 0.3333, 0.5579], ["N", 0.8333, 0.6667, 0.5579], ["N", 0.8333, 0.1667, 0.5579], ["Ga", 0.0, 0.5, 0.5139], ["Ga", 0.1667, 0.8333, 0.5139], ["Ga", 0.0, 0.0, 0.5139], ["Ga", 0.1667, 0.3333, 0.5139], ["Ga", 0.3333, 0.6667, 0.5139], ["Ga", 0.3333, 0.1667, 0.5139], ["Ga", 0.5, 0.5, 0.5139], ["Ga", 0.6667, 0.8333, 0.5139], ["Ga", 0.5, 0.0, 0.5139], ["Ga", 0.6667, 0.3333, 0.5139], ["Ga", 0.8333, 0.6667, 0.5139], ["Ga", 0.8333, 0.1667, 0.5139], ["N", 0.1667, 0.6667, 0.4995], ["N", 0.3333, 1.0, 0.4995], ["N", 0.1667, 0.1667, 0.4995], ["N", 0.3333, 0.5, 0.4995], ["N", 0.5, 0.8333, 0.4995], ["N", 0.5, 0.3333, 0.4995], ["N", 0.6667, 0.6667, 0.4995], ["N", 0.8333, 1.0, 0.4995], ["N", 0.6667, 0.1667, 0.4995], ["N", 0.8333, 0.5, 0.4995], ["N", 0.0, 0.8333, 0.4995], ["N", 1.0, 0.3333, 0.4995], ["Ga", 0.1667, 0.6667, 0.4555], ["Ga", 0.3333, 1.0, 0.4555], ["Ga", 0.1667, 0.1667, 0.4555], ["Ga", 0.3333, 0.5, 0.4555], ["Ga", 0.5, 0.8333, 0.4555], ["Ga", 0.5, 0.3333, 0.4555], ["Ga", 0.6667, 0.6667, 0.4555], ["Ga", 0.8333, 1.0, 0.4555], ["Ga", 0.6667, 0.1667, 0.4555], ["Ga", 0.8333, 0.5, 0.4555], ["Ga", 0.0, 0.8333, 0.4555], ["Ga", 1.0, 0.3333, 0.4555], ["N", 0.0, 0.5, 0.4411], ["N", 0.1667, 0.8333, 0.4411], ["N", 0.0, 0.0, 0.4411], ["N", 0.1667, 0.3333, 0.4411], ["N", 0.3333, 0.6667, 0.4411], ["N", 0.3333, 0.1667, 0.4411], ["N", 0.5, 0.5, 0.4411], ["N", 0.6667, 0.8333, 0.4411], ["N", 0.5, 0.0, 0.4411], ["N", 0.6667, 0.3333, 0.4411], ["N", 0.8333, 0.6667, 0.4411], ["N", 0.8333, 0.1667, 0.4411], ["Ga", 0.0, 0.5, 0.3971], ["Ga", 0.1667, 0.8333, 0.3971], ["Ga", 0.0, 0.0, 0.3971], ["Ga", 0.1667, 0.3333, 0.3971], ["Ga", 0.3333, 0.6667, 0.3971], ["Ga", 0.3333, 0.1667, 0.3971], ["Ga", 0.5, 0.5, 0.3971], ["Ga", 0.6667, 0.8333, 0.3971], ["Ga", 0.5, 0.0, 0.3971], ["Ga", 0.6667, 0.3333, 0.3971], ["Ga", 0.8333, 0.6667, 0.3971], ["Ga", 0.8333, 0.1667, 0.3971], ["N", 0.1667, 0.6667, 0.3828], ["N", 0.3333, 1.0, 0.3828], ["N", 0.1667, 0.1667, 0.3828], ["N", 0.3333, 0.5, 0.3828], ["N", 0.5, 0.8333, 0.3828], ["N", 0.5, 0.3333, 0.3828], ["N", 0.6667, 0.6667, 0.3828], ["N", 0.8333, 1.0, 0.3828], ["N", 0.6667, 0.1667, 0.3828], ["N", 0.8333, 0.5, 0.3828], ["N", 0.0, 0.8333, 0.3828], ["N", 1.0, 0.3333, 0.3828], ["H", 0.3333, 1.0, 0.3598], ["H", 0.1667, 0.1667, 0.3598], ["H", 0.3333, 0.5, 0.3598], ["H", 0.5, 0.8333, 0.3598], ["H", 0.6667, 0.6667, 0.3598], ["H", 0.6667, 0.1667, 0.3598], ["H", 0.8333, 0.5, 0.3598], ["H", 0.0, 0.8333, 0.3598], ["H", 1.0, 0.3333, 0.3598], ["Ga", 0.002, 0.5029, 0.9992], ["Ga", 0.172, 0.8336, 0.9994], ["Ga", 0.0022, 0.0015, 0.0017], ["Ga", 0.1674, 0.3342, 0.0038], ["Ga", 0.3338, 0.6666, 0.999], ["Ga", 0.3375, 0.1677, 0.9968], ["Ga", 0.506, 0.5037, 0.0018], ["Ga", 0.668, 0.8346, 0.9999], ["Ga", 0.5046, 0.0003, 0.0004], ["Ga", 0.6677, 0.334, 0.999], ["Ga", 0.8365, 0.6673, 0.9997], ["Ga", 0.8377, 0.1718, 0.9983], ["N", 0.1681, 0.6673, 0.0146], ["N", 0.3363, 0.0022, 0.0133], ["N", 0.1697, 0.1663, 0.0146], ["N", 0.3372, 0.5023, 0.015], ["N", 0.5017, 0.8309, 0.0149], ["N", 0.5019, 0.334, 0.0143], ["N", 0.6722, 0.6707, 0.0142], ["N", 0.834, 0.0023, 0.0137], ["N", 0.6719, 0.1698, 0.0146], ["N", 0.8351, 0.5017, 0.0142], ["N", 0.0032, 0.8337, 0.0138], ["N", 0.0008, 0.336, 0.015], ["Ga", 0.1668, 0.6666, 0.0581], ["Ga", 0.3338, 0.0007, 0.0576], ["Ga", 0.1679, 0.1663, 0.0585], ["Ga", 0.3344, 0.5014, 0.0587], ["Ga", 0.5001, 0.8328, 0.0583], ["Ga", 0.5002, 0.3326, 0.058], ["Ga", 0.6678, 0.6676, 0.0585], ["Ga", 0.8329, 0.0007, 0.0581], ["Ga", 0.6678, 0.1674, 0.058], ["Ga", 0.8335, 0.4998, 0.058], ["Ga", 0.0006, 0.8328, 0.0581], ["Ga", 0.9991, 0.3336, 0.0586], ["N", 0.0, 0.5, 0.0728], ["N", 0.1667, 0.8333, 0.0728], ["N", 0.0, 0.0, 0.0728], ["N", 0.1667, 0.3333, 0.0728], ["N", 0.3333, 0.6667, 0.0728], ["N", 0.3333, 0.1667, 0.0728], ["N", 0.5, 0.5, 0.0728], ["N", 0.6667, 0.8333, 0.0728], ["N", 0.5, 0.0, 0.0728], ["N", 0.6667, 0.3333, 0.0728], ["N", 0.8333, 0.6667, 0.0728], ["N", 0.8333, 0.1667, 0.0728], ["Ga", 0.0, 0.5, 0.1168], ["Ga", 0.1667, 0.8333, 0.1168], ["Ga", 0.0, 0.0, 0.1168], ["Ga", 0.1667, 0.3333, 0.1168], ["Ga", 0.3333, 0.6667, 0.1168], ["Ga", 0.3333, 0.1667, 0.1168], ["Ga", 0.5, 0.5, 0.1168], ["Ga", 0.6667, 0.8333, 0.1168], ["Ga", 0.5, 0.0, 0.1168], ["Ga", 0.6667, 0.3333, 0.1168], ["Ga", 0.8333, 0.6667, 0.1168], ["Ga", 0.8333, 0.1667, 0.1168], ["N", 0.1667, 0.6667, 0.1311], ["N", 0.3333, 1.0, 0.1311], ["N", 0.1667, 0.1667, 0.1311], ["N", 0.3333, 0.5, 0.1311], ["N", 0.5, 0.8333, 0.1311], ["N", 0.5, 0.3333, 0.1311], ["N", 0.6667, 0.6667, 0.1311], ["N", 0.8333, 1.0, 0.1311], ["N", 0.6667, 0.1667, 0.1311], ["N", 0.8333, 0.5, 0.1311], ["N", 0.0, 0.8333, 0.1311], ["N", 1.0, 0.3333, 0.1311], ["Ga", 0.1667, 0.6667, 0.1751], ["Ga", 0.3333, 1.0, 0.1751], ["Ga", 0.1667, 0.1667, 0.1751], ["Ga", 0.3333, 0.5, 0.1751], ["Ga", 0.5, 0.8333, 0.1751], ["Ga", 0.5, 0.3333, 0.1751], ["Ga", 0.6667, 0.6667, 0.1751], ["Ga", 0.8333, 1.0, 0.1751], ["Ga", 0.6667, 0.1667, 0.1751], ["Ga", 0.8333, 0.5, 0.1751], ["Ga", 0.0, 0.8333, 0.1751], ["Ga", 1.0, 0.3333, 0.1751], ["N", 0.0, 0.5, 0.1895], ["N", 0.1667, 0.8333, 0.1895], ["N", 0.0, 0.0, 0.1895], ["N", 0.1667, 0.3333, 0.1895], ["N", 0.3333, 0.6667, 0.1895], ["N", 0.3333, 0.1667, 0.1895], ["N", 0.5, 0.5, 0.1895], ["N", 0.6667, 0.8333, 0.1895], ["N", 0.5, 0.0, 0.1895], ["N", 0.6667, 0.3333, 0.1895], ["N", 0.8333, 0.6667, 0.1895], ["N", 0.8333, 0.1667, 0.1895], ["Ga", 0.0, 0.5, 0.2335], ["Ga", 0.1667, 0.8333, 0.2335], ["Ga", 0.0, 0.0, 0.2335], ["Ga", 0.1667, 0.3333, 0.2335], ["Ga", 0.3333, 0.6667, 0.2335], ["Ga", 0.3333, 0.1667, 0.2335], ["Ga", 0.5, 0.5, 0.2335], ["Ga", 0.6667, 0.8333, 0.2335], ["Ga", 0.5, 0.0, 0.2335], ["Ga", 0.6667, 0.3333, 0.2335], ["Ga", 0.8333, 0.6667, 0.2335], ["Ga", 0.8333, 0.1667, 0.2335], ["N", 0.1667, 0.6667, 0.2479], ["N", 0.3333, 1.0, 0.2479], ["N", 0.1667, 0.1667, 0.2479], ["N", 0.3333, 0.5, 0.2479], ["N", 0.5, 0.8333, 0.2479], ["N", 0.5, 0.3333, 0.2479], ["N", 0.6667, 0.6667, 0.2479], ["N", 0.8333, 1.0, 0.2479], ["N", 0.6667, 0.1667, 0.2479], ["N", 0.8333, 0.5, 0.2479], ["N", 0.0, 0.8333, 0.2479], ["N", 1.0, 0.3333, 0.2479], ["H", 0.3333, 1.0, 0.2708], ["H", 0.1667, 0.1667, 0.2708], ["H", 0.3333, 0.5, 0.2708], ["H", 0.5, 0.8333, 0.2708], ["H", 0.6667, 0.6667, 0.2708], ["H", 0.6667, 0.1667, 0.2708], ["H", 0.8333, 0.5, 0.2708], ["H", 0.0, 0.8333, 0.2708], ["H", 1.0, 0.3333, 0.2708], ["O", 0.2441, 0.1702, 0.8362], ["Zr", 0.3573, 0.1768, 0.9106], ["Zr", 0.8226, 0.4839, 0.7015], ["O", 0.8282, 0.3386, 0.9035], ["Zr", 0.3355, 0.669, 0.7376], ["O", 0.0496, 0.575, 0.7837], ["N", 0.6835, 0.3384, 0.9565], ["O", 0.4959, 0.1708, 0.7228], ["O", 0.4544, 0.746, 0.7747], ["O", 0.7643, 0.1811, 0.8543], ["O", 0.1111, 0.735, 0.8573], ["O", 0.9921, 0.4344, 0.8349], ["O", 0.4928, 0.3025, 0.8749], ["N", 0.3281, 0.6789, 0.9568], ["N", 0.3135, 0.1592, 0.6779], ["N", 0.8036, 0.9559, 0.785], ["Zr", 0.6634, 0.6541, 0.9283], ["N", 0.1602, 0.0187, 0.8984], ["Zr", 0.0417, 0.8748, 0.931], ["O", 0.1605, 0.126, 0.777], ["Zr", 0.8361, 0.4289, 0.807], ["O", 0.8497, 0.6896, 0.6732], ["O", 0.8284, 0.3196, 0.7253], ["Zr", 0.9282, 0.7121, 0.8685], ["Zr", 0.6744, 0.6953, 0.6961], ["O", 0.2209, 0.8872, 0.7901], ["N", 0.8699, 0.1883, 0.9546], ["Zr", 0.9638, 0.9753, 0.7489], ["Al", 0.3344, 0.5056, 0.8926], ["O", 0.9866, 0.9846, 0.9593], ["N", 0.7844, 0.8768, 0.7248], ["Al", 0.3362, 0.3619, 0.9492], ["O", 0.9445, 0.8056, 0.7751], ["O", 0.9952, 0.8835, 0.8411], ["Zr", 0.3038, 0.0808, 0.8011], ["O", 0.8289, 0.6622, 0.9567], ["Zr", 0.4768, 0.6786, 0.8174], ["O", 0.6753, 0.8247, 0.9559], ["Zr", 0.4933, 0.8291, 0.9336], ["O", 0.0139, 0.978, 0.6726], ["Zr", 0.7393, 0.0493, 0.8176], ["N", 0.6639, 0.8335, 0.6682], ["O", 0.1024, 0.2728, 0.8498], ["Zr", 0.3136, 0.8198, 0.8541], ["Zr", 0.3472, 0.9935, 0.6993], ["N", 0.3376, 0.1974, 0.9551], ["Zr", 0.8263, 0.8107, 0.811], ["O", 0.0681, 0.1713, 0.7233], ["Zr", 0.5906, 0.4779, 0.8487], ["O", 0.1702, 0.8441, 0.6727], ["O", 0.1048, 0.9353, 0.7251], ["Zr", 0.088, 0.7558, 0.7586], ["O", 0.4871, 0.1633, 0.7826], ["O", 0.7218, 0.4159, 0.7712], ["O", 0.5008, 0.5108, 0.9592], ["O", 0.3342, 0.3602, 0.91], ["Al", 0.6479, 0.8412, 0.7561], ["O", 0.8361, 0.153, 0.6752], ["N", 0.5361, 0.998, 0.9595], ["O", 0.4662, 0.4273, 0.8099], ["Zr", 0.0607, 0.0713, 0.8642], ["Zr", 0.6735, 0.842, 0.8731], ["O", 0.5026, 0.5133, 0.6729], ["Al", 0.1406, 0.525, 0.8108], ["O", 0.642, 0.6828, 0.7789], ["N", 0.6606, 0.3622, 0.6737], ["O", 0.2114, 0.414, 0.7976], ["O", 0.4005, 0.0314, 0.841], ["Zr", 0.9992, 0.3321, 0.6995], ["N", 0.5178, 0.6725, 0.9019], ["Zr", 0.1742, 0.6567, 0.9289], ["O", 0.16, 0.8238, 0.9571], ["Zr", 0.6429, 0.1915, 0.7537], ["O", 0.6303, 0.0024, 0.7432], ["N", 0.6587, 0.694, 0.8422], ["N", 0.9895, 0.473, 0.6754], ["O", 0.0046, 0.6868, 0.9102], ["Zr", 0.5813, 0.4837, 0.7645], ["Al", 0.0395, 0.3575, 0.9425], ["Zr", 0.4954, 0.3477, 0.6976], ["O", 0.5149, 0.725, 0.7199], ["O", 0.8275, 0.5991, 0.8299], ["Al", 0.1406, 0.1428, 0.6875], ["O", 0.7302, 0.5538, 0.8954], ["Al", 0.0175, 0.8208, 0.6918], ["O", 0.3408, 0.7991, 0.8997], ["Zr", 0.8355, 0.4909, 0.9318], ["O", 0.678, 0.9851, 0.9074], ["N", 0.396, 0.3745, 0.7417], ["Zr", 0.2102, 0.3115, 0.7561], ["Zr", 0.6736, 0.9796, 0.695], ["O", 0.1346, 0.29, 0.6716], ["O", 0.772, 0.2227, 0.7927], ["N", 0.0075, 0.4999, 0.956], ["Zr", 0.9749, 0.3223, 0.8743], ["O", 0.5101, 0.1166, 0.9038], ["N", 0.1428, 0.4659, 0.9043], ["Zr", 0.6698, 0.1663, 0.9356], ["O", 0.9807, 0.6756, 0.7196], ["O", 0.1748, 0.4643, 0.7323], ["Al", 0.2707, 0.3446, 0.8295], ["O", 0.3806, 0.4837, 0.8552], ["O", 0.6616, 0.3459, 0.8333], ["Zr", 0.5761, 0.1775, 0.8613], ["O", 0.8468, 0.988, 0.8454], ["N", 0.846, 0.8394, 0.9029], ["O", 0.9726, 0.1511, 0.8976], ["N", 0.6669, 0.524, 0.722], ["O", 0.1774, 0.348, 0.9615], ["N", 0.2911, 0.6565, 0.8302], ["Zr", 0.8543, 0.0155, 0.931], ["N", 0.4944, 0.9796, 0.6763], ["O", 0.2741, 0.8076, 0.7314], ["N", 0.561, 0.8829, 0.8378]]}, "structure_after_r2scan": {"lattice_angstrom": [[9.567, 5.524, 0.0], [-9.567, 5.524, 0.0], [0.0, 0.0, 44.49]], "sites_fractional": [["Ga", 0.9957, 0.4958, 0.6333], ["Ga", 0.1673, 0.835, 0.6309], ["Ga", 0.996, 0.9934, 0.6306], ["Ga", 0.1601, 0.3266, 0.6303], ["Ga", 0.3327, 0.6668, 0.6235], ["Ga", 0.329, 0.1643, 0.6338], ["Ga", 0.4996, 0.4997, 0.6311], ["Ga", 0.6653, 0.8322, 0.6279], ["Ga", 0.498, 0.9974, 0.6333], ["Ga", 0.6635, 0.3332, 0.6329], ["Ga", 0.8325, 0.6654, 0.6304], ["Ga", 0.8325, 0.1648, 0.6315], ["N", 0.1633, 0.6648, 0.6172], ["N", 0.3338, 0.001, 0.6172], ["N", 0.1637, 0.1622, 0.6165], ["N", 0.3293, 0.4965, 0.617], ["N", 0.4973, 0.8337, 0.6147], ["N", 0.494, 0.3304, 0.6169], ["N", 0.6658, 0.6633, 0.6155], ["N", 0.835, 0.0011, 0.6157], ["N", 0.6652, 0.1652, 0.6178], ["N", 0.833, 0.4994, 0.6167], ["N", 0.9993, 0.8301, 0.6159], ["N", 0.9972, 0.3317, 0.6164], ["Ga", 0.1638, 0.6662, 0.5722], ["Ga", 0.3342, 0.0012, 0.5732], ["Ga", 0.167, 0.1656, 0.5728], ["Ga", 0.333, 0.4977, 0.5719], ["Ga", 0.501, 0.8356, 0.5712], ["Ga", 0.499, 0.332, 0.5732], ["Ga", 0.667, 0.6656, 0.572], ["Ga", 0.8349, 0.0015, 0.5722], ["Ga", 0.6666, 0.1669, 0.5735], ["Ga", 0.8329, 0.4996, 0.573], ["Ga", 0.9996, 0.833, 0.5723], ["Ga", 0.999, 0.333, 0.5727], ["N", 0.0, 0.5, 0.5579], ["N", 0.1667, 0.8333, 0.5579], ["N", 0.0, 0.0, 0.5579], ["N", 0.1667, 0.3333, 0.5579], ["N", 0.3333, 0.6667, 0.5579], ["N", 0.3333, 0.1667, 0.5579], ["N", 0.5, 0.5, 0.5579], ["N", 0.6667, 0.8333, 0.5579], ["N", 0.5, 0.0, 0.5579], ["N", 0.6667, 0.3333, 0.5579], ["N", 0.8333, 0.6667, 0.5579], ["N", 0.8333, 0.1667, 0.5579], ["Ga", 0.0, 0.5, 0.5139], ["Ga", 0.1667, 0.8333, 0.5139], ["Ga", 0.0, 0.0, 0.5139], ["Ga", 0.1667, 0.3333, 0.5139], ["Ga", 0.3333, 0.6667, 0.5139], ["Ga", 0.3333, 0.1667, 0.5139], ["Ga", 0.5, 0.5, 0.5139], ["Ga", 0.6667, 0.8333, 0.5139], ["Ga", 0.5, 0.0, 0.5139], ["Ga", 0.6667, 0.3333, 0.5139], ["Ga", 0.8333, 0.6667, 0.5139], ["Ga", 0.8333, 0.1667, 0.5139], ["N", 0.1667, 0.6667, 0.4995], ["N", 0.3333, 1.0, 0.4995], ["N", 0.1667, 0.1667, 0.4995], ["N", 0.3333, 0.5, 0.4995], ["N", 0.5, 0.8333, 0.4995], ["N", 0.5, 0.3333, 0.4995], ["N", 0.6667, 0.6667, 0.4995], ["N", 0.8333, 1.0, 0.4995], ["N", 0.6667, 0.1667, 0.4995], ["N", 0.8333, 0.5, 0.4995], ["N", 0.0, 0.8333, 0.4995], ["N", 1.0, 0.3333, 0.4995], ["Ga", 0.1667, 0.6667, 0.4555], ["Ga", 0.3333, 1.0, 0.4555], ["Ga", 0.1667, 0.1667, 0.4555], ["Ga", 0.3333, 0.5, 0.4555], ["Ga", 0.5, 0.8333, 0.4555], ["Ga", 0.5, 0.3333, 0.4555], ["Ga", 0.6667, 0.6667, 0.4555], ["Ga", 0.8333, 1.0, 0.4555], ["Ga", 0.6667, 0.1667, 0.4555], ["Ga", 0.8333, 0.5, 0.4555], ["Ga", 0.0, 0.8333, 0.4555], ["Ga", 1.0, 0.3333, 0.4555], ["N", 0.0, 0.5, 0.4411], ["N", 0.1667, 0.8333, 0.4411], ["N", 0.0, 0.0, 0.4411], ["N", 0.1667, 0.3333, 0.4411], ["N", 0.3333, 0.6667, 0.4411], ["N", 0.3333, 0.1667, 0.4411], ["N", 0.5, 0.5, 0.4411], ["N", 0.6667, 0.8333, 0.4411], ["N", 0.5, 0.0, 0.4411], ["N", 0.6667, 0.3333, 0.4411], ["N", 0.8333, 0.6667, 0.4411], ["N", 0.8333, 0.1667, 0.4411], ["Ga", 0.0, 0.5, 0.3971], ["Ga", 0.1667, 0.8333, 0.3971], ["Ga", 0.0, 0.0, 0.3971], ["Ga", 0.1667, 0.3333, 0.3971], ["Ga", 0.3333, 0.6667, 0.3971], ["Ga", 0.3333, 0.1667, 0.3971], ["Ga", 0.5, 0.5, 0.3971], ["Ga", 0.6667, 0.8333, 0.3971], ["Ga", 0.5, 0.0, 0.3971], ["Ga", 0.6667, 0.3333, 0.3971], ["Ga", 0.8333, 0.6667, 0.3971], ["Ga", 0.8333, 0.1667, 0.3971], ["N", 0.1667, 0.6667, 0.3828], ["N", 0.3333, 1.0, 0.3828], ["N", 0.1667, 0.1667, 0.3828], ["N", 0.3333, 0.5, 0.3828], ["N", 0.5, 0.8333, 0.3828], ["N", 0.5, 0.3333, 0.3828], ["N", 0.6667, 0.6667, 0.3828], ["N", 0.8333, 1.0, 0.3828], ["N", 0.6667, 0.1667, 0.3828], ["N", 0.8333, 0.5, 0.3828], ["N", 0.0, 0.8333, 0.3828], ["N", 1.0, 0.3333, 0.3828], ["H", 0.3333, 1.0, 0.3598], ["H", 0.1667, 0.1667, 0.3598], ["H", 0.3333, 0.5, 0.3598], ["H", 0.5, 0.8333, 0.3598], ["H", 0.6667, 0.6667, 0.3598], ["H", 0.6667, 0.1667, 0.3598], ["H", 0.8333, 0.5, 0.3598], ["H", 0.0, 0.8333, 0.3598], ["H", 1.0, 0.3333, 0.3598], ["Ga", 0.0016, 0.5034, 0.9991], ["Ga", 0.1711, 0.8343, 0.9996], ["Ga", 0.0015, 0.0017, 0.0015], ["Ga", 0.1665, 0.3347, 0.0037], ["Ga", 0.3332, 0.6677, 0.999], ["Ga", 0.3368, 0.1686, 0.9969], ["Ga", 0.505, 0.5039, 0.0018], ["Ga", 0.6674, 0.8346, 0.9998], ["Ga", 0.5047, 0.0009, 0.0001], ["Ga", 0.667, 0.3344, 0.9987], ["Ga", 0.8353, 0.6676, 0.9997], ["Ga", 0.838, 0.1725, 0.9981], ["N", 0.1677, 0.6681, 0.0146], ["N", 0.3362, 0.0028, 0.0132], ["N", 0.1688, 0.1667, 0.0145], ["N", 0.3365, 0.5029, 0.015], ["N", 0.5017, 0.8316, 0.0148], ["N", 0.5016, 0.3347, 0.0143], ["N", 0.6713, 0.6708, 0.0142], ["N", 0.8335, 0.0024, 0.0136], ["N", 0.6718, 0.1706, 0.0144], ["N", 0.8347, 0.5023, 0.014], ["N", 0.0023, 0.834, 0.0138], ["N", 0.0006, 0.3368, 0.015], ["Ga", 0.1667, 0.6666, 0.0581], ["Ga", 0.3339, 0.0008, 0.0575], ["Ga", 0.1678, 0.1664, 0.0584], ["Ga", 0.3342, 0.5014, 0.0587], ["Ga", 0.5, 0.833, 0.0582], ["Ga", 0.5002, 0.3326, 0.058], ["Ga", 0.6677, 0.6676, 0.0584], ["Ga", 0.8328, 0.0008, 0.058], ["Ga", 0.6678, 0.1676, 0.0579], ["Ga", 0.8334, 0.4999, 0.0579], ["Ga", 0.0004, 0.8328, 0.0581], ["Ga", 0.9989, 0.3337, 0.0585], ["N", 0.0, 0.5, 0.0728], ["N", 0.1667, 0.8333, 0.0728], ["N", 0.0, 0.0, 0.0728], ["N", 0.1667, 0.3333, 0.0728], ["N", 0.3333, 0.6667, 0.0728], ["N", 0.3333, 0.1667, 0.0728], ["N", 0.5, 0.5, 0.0728], ["N", 0.6667, 0.8333, 0.0728], ["N", 0.5, 0.0, 0.0728], ["N", 0.6667, 0.3333, 0.0728], ["N", 0.8333, 0.6667, 0.0728], ["N", 0.8333, 0.1667, 0.0728], ["Ga", 0.0, 0.5, 0.1168], ["Ga", 0.1667, 0.8333, 0.1168], ["Ga", 0.0, 0.0, 0.1168], ["Ga", 0.1667, 0.3333, 0.1168], ["Ga", 0.3333, 0.6667, 0.1168], ["Ga", 0.3333, 0.1667, 0.1168], ["Ga", 0.5, 0.5, 0.1168], ["Ga", 0.6667, 0.8333, 0.1168], ["Ga", 0.5, 0.0, 0.1168], ["Ga", 0.6667, 0.3333, 0.1168], ["Ga", 0.8333, 0.6667, 0.1168], ["Ga", 0.8333, 0.1667, 0.1168], ["N", 0.1667, 0.6667, 0.1311], ["N", 0.3333, 1.0, 0.1311], ["N", 0.1667, 0.1667, 0.1311], ["N", 0.3333, 0.5, 0.1311], ["N", 0.5, 0.8333, 0.1311], ["N", 0.5, 0.3333, 0.1311], ["N", 0.6667, 0.6667, 0.1311], ["N", 0.8333, 1.0, 0.1311], ["N", 0.6667, 0.1667, 0.1311], ["N", 0.8333, 0.5, 0.1311], ["N", 0.0, 0.8333, 0.1311], ["N", 1.0, 0.3333, 0.1311], ["Ga", 0.1667, 0.6667, 0.1751], ["Ga", 0.3333, 1.0, 0.1751], ["Ga", 0.1667, 0.1667, 0.1751], ["Ga", 0.3333, 0.5, 0.1751], ["Ga", 0.5, 0.8333, 0.1751], ["Ga", 0.5, 0.3333, 0.1751], ["Ga", 0.6667, 0.6667, 0.1751], ["Ga", 0.8333, 1.0, 0.1751], ["Ga", 0.6667, 0.1667, 0.1751], ["Ga", 0.8333, 0.5, 0.1751], ["Ga", 0.0, 0.8333, 0.1751], ["Ga", 1.0, 0.3333, 0.1751], ["N", 0.0, 0.5, 0.1895], ["N", 0.1667, 0.8333, 0.1895], ["N", 0.0, 0.0, 0.1895], ["N", 0.1667, 0.3333, 0.1895], ["N", 0.3333, 0.6667, 0.1895], ["N", 0.3333, 0.1667, 0.1895], ["N", 0.5, 0.5, 0.1895], ["N", 0.6667, 0.8333, 0.1895], ["N", 0.5, 0.0, 0.1895], ["N", 0.6667, 0.3333, 0.1895], ["N", 0.8333, 0.6667, 0.1895], ["N", 0.8333, 0.1667, 0.1895], ["Ga", 0.0, 0.5, 0.2335], ["Ga", 0.1667, 0.8333, 0.2335], ["Ga", 0.0, 0.0, 0.2335], ["Ga", 0.1667, 0.3333, 0.2335], ["Ga", 0.3333, 0.6667, 0.2335], ["Ga", 0.3333, 0.1667, 0.2335], ["Ga", 0.5, 0.5, 0.2335], ["Ga", 0.6667, 0.8333, 0.2335], ["Ga", 0.5, 0.0, 0.2335], ["Ga", 0.6667, 0.3333, 0.2335], ["Ga", 0.8333, 0.6667, 0.2335], ["Ga", 0.8333, 0.1667, 0.2335], ["N", 0.1667, 0.6667, 0.2479], ["N", 0.3333, 1.0, 0.2479], ["N", 0.1667, 0.1667, 0.2479], ["N", 0.3333, 0.5, 0.2479], ["N", 0.5, 0.8333, 0.2479], ["N", 0.5, 0.3333, 0.2479], ["N", 0.6667, 0.6667, 0.2479], ["N", 0.8333, 1.0, 0.2479], ["N", 0.6667, 0.1667, 0.2479], ["N", 0.8333, 0.5, 0.2479], ["N", 0.0, 0.8333, 0.2479], ["N", 1.0, 0.3333, 0.2479], ["H", 0.3333, 1.0, 0.2708], ["H", 0.1667, 0.1667, 0.2708], ["H", 0.3333, 0.5, 0.2708], ["H", 0.5, 0.8333, 0.2708], ["H", 0.6667, 0.6667, 0.2708], ["H", 0.6667, 0.1667, 0.2708], ["H", 0.8333, 0.5, 0.2708], ["H", 0.0, 0.8333, 0.2708], ["H", 1.0, 0.3333, 0.2708], ["O", 0.2374, 0.1685, 0.8362], ["Zr", 0.3553, 0.1771, 0.9106], ["Zr", 0.8213, 0.4857, 0.7017], ["O", 0.8288, 0.3409, 0.904], ["Zr", 0.3332, 0.6705, 0.7381], ["O", 0.0469, 0.5763, 0.7836], ["N", 0.6799, 0.3376, 0.9563], ["O", 0.4941, 0.1709, 0.7221], ["O", 0.4535, 0.7524, 0.7747], ["O", 0.761, 0.1835, 0.8541], ["O", 0.1046, 0.7335, 0.8574], ["O", 0.988, 0.4337, 0.8346], ["O", 0.4895, 0.3016, 0.8748], ["N", 0.3267, 0.6799, 0.9569], ["N", 0.3111, 0.1596, 0.6778], ["N", 0.7976, 0.9536, 0.7849], ["Zr", 0.6588, 0.6522, 0.9284], ["N", 0.1577, 0.0192, 0.8984], ["Zr", 0.0407, 0.8756, 0.9312], ["O", 0.1563, 0.1278, 0.777], ["Zr", 0.83, 0.4276, 0.8074], ["O", 0.8475, 0.6906, 0.6733], ["O", 0.8269, 0.3195, 0.7247], ["Zr", 0.9222, 0.7116, 0.869], ["Zr", 0.6707, 0.6951, 0.6969], ["O", 0.2159, 0.8921, 0.7894], ["N", 0.8687, 0.189, 0.9544], ["Zr", 0.96, 0.9761, 0.7494], ["Al", 0.3316, 0.5058, 0.8925], ["O", 0.9848, 0.9848, 0.9593], ["N", 0.7818, 0.8769, 0.7246], ["Al", 0.3336, 0.3619, 0.9493], ["O", 0.9397, 0.8051, 0.7748], ["O", 0.9882, 0.8813, 0.8414], ["Zr", 0.3029, 0.0849, 0.8012], ["O", 0.8254, 0.6613, 0.9568], ["Zr", 0.4724, 0.6843, 0.8174], ["O", 0.6725, 0.8248, 0.9559], ["Zr", 0.4889, 0.8279, 0.9333], ["O", 0.0117, 0.9794, 0.6725], ["Zr", 0.7365, 0.0496, 0.8177], ["N", 0.6582, 0.8326, 0.6686], ["O", 0.0986, 0.273, 0.8497], ["Zr", 0.3065, 0.8208, 0.8545], ["Zr", 0.345, 0.993, 0.6996], ["N", 0.3349, 0.1971, 0.9551], ["Zr", 0.8212, 0.8089, 0.8109], ["O", 0.0654, 0.1727, 0.7233], ["Zr", 0.5835, 0.4755, 0.8483], ["O", 0.1674, 0.8455, 0.6725], ["O", 0.101, 0.9378, 0.7248], ["Zr", 0.0838, 0.756, 0.7589], ["O", 0.4847, 0.1631, 0.7817], ["O", 0.7214, 0.4167, 0.7708], ["O", 0.4984, 0.5102, 0.9593], ["O", 0.3329, 0.3613, 0.9101], ["Al", 0.643, 0.8401, 0.7558], ["O", 0.8337, 0.1535, 0.6745], ["N", 0.5359, 0.999, 0.9592], ["O", 0.4573, 0.4161, 0.8096], ["Zr", 0.0562, 0.071, 0.8644], ["Zr", 0.6704, 0.8423, 0.8731], ["O", 0.4994, 0.5123, 0.6726], ["Al", 0.1365, 0.5263, 0.811], ["O", 0.6349, 0.6794, 0.7787], ["N", 0.66, 0.3633, 0.6737], ["O", 0.2094, 0.4171, 0.7976], ["O", 0.3937, 0.0317, 0.8405], ["Zr", 0.9982, 0.3345, 0.6997], ["N", 0.5151, 0.6734, 0.9021], ["Zr", 0.1706, 0.6557, 0.9293], ["O", 0.1574, 0.824, 0.9574], ["Zr", 0.6413, 0.1925, 0.7535], ["O", 0.6276, 0.003, 0.7422], ["N", 0.6517, 0.6935, 0.8418], ["N", 0.9879, 0.4747, 0.6753], ["O", 0.0021, 0.6872, 0.9105], ["Zr", 0.5766, 0.4807, 0.7648], ["Al", 0.0376, 0.3574, 0.9422], ["Zr", 0.4924, 0.3472, 0.6977], ["O", 0.5125, 0.7219, 0.7208], ["O", 0.8187, 0.5965, 0.8303], ["Al", 0.1379, 0.1433, 0.6879], ["O", 0.7263, 0.5534, 0.8958], ["Al", 0.0152, 0.8228, 0.6919], ["O", 0.3354, 0.7973, 0.8999], ["Zr", 0.8323, 0.4909, 0.9319], ["O", 0.6753, 0.9845, 0.9074], ["N", 0.3924, 0.3727, 0.7414], ["Zr", 0.2075, 0.3133, 0.7563], ["Zr", 0.6719, 0.9828, 0.6948], ["O", 0.1321, 0.2903, 0.6715], ["O", 0.7684, 0.2219, 0.7922], ["N", 0.0052, 0.4996, 0.956], ["Zr", 0.9719, 0.3223, 0.8742], ["O", 0.5068, 0.1148, 0.9035], ["N", 0.1401, 0.4657, 0.9044], ["Zr", 0.6669, 0.1663, 0.9355], ["O", 0.9775, 0.678, 0.7195], ["O", 0.1735, 0.4662, 0.732], ["Al", 0.2667, 0.3439, 0.8294], ["O", 0.3767, 0.4836, 0.8548], ["O", 0.6528, 0.3423, 0.8325], ["Zr", 0.5708, 0.1752, 0.8607], ["O", 0.8425, 0.9878, 0.8452], ["N", 0.844, 0.8405, 0.9028], ["O", 0.9679, 0.1507, 0.8975], ["N", 0.6625, 0.5217, 0.7219], ["O", 0.1756, 0.3492, 0.9615], ["N", 0.2866, 0.6601, 0.8302], ["Zr", 0.8514, 0.0157, 0.9313], ["N", 0.49, 0.9786, 0.6758], ["O", 0.2716, 0.8089, 0.7314], ["N", 0.5568, 0.8857, 0.8382]]}, "definitions": "The barrier for holes is the channel's valence edge less the insulator's, and that for electrons is the insulator's conduction edge less the channel's. By our own rule, the glass's valence edge passes over one filled level for every 20 anions, which in oxides usually puts it 0.2 to 0.7 eV under the highest, and with nitrogen can put it further. Its conduction edge passes over up to as many empty levels that are spread over fewer than ten atoms.", "run_times": ["r²SCAN and HSE06 on the channel's crystal (4 atoms): 11 s on 16 vCPUs (Intel Xeon).", "melt, quench and vibrations of the glass with PET-MAD, 6 runs (106 atoms): 1,608 to 2,401 s each on 4 vCPUs (AMD EPYC).", "r²SCAN relaxation of the glass in the DFT code, 6 runs (106 atoms): 167 to 1,464 s each on 16 vCPUs (Intel Xeon).", "levels of the glass in the DFT code, once with HSE06 and twice with dielectric-dependent PBE0, 6 runs (106 atoms): 333 to 1,215 s each on 16 vCPUs (Intel Xeon).", "melt and quench of the insulator on the channel with PET-MAD, 10 runs (282 atoms): 1,155 to 1,513 s each on 16 vCPUs (AMD EPYC).", "r²SCAN relaxation of the stack in the DFT code, 10 runs (372 atoms): 300 to 682 s each on 16 vCPUs (Intel Xeon)."]}